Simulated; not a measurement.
{"formula": "Sr3C3Te", "space_group": "P-6m2", "property": "effective masses", "method": {"name": "r²SCAN without spin–orbit coupling or phonons, as the bare bands' conductivity masses, averaged over each edge's carriers at 300 K", "program": "The DFT code and BoltzTraP2 26.3.1", "known_error": "In our tests against HSE06 with spin–orbit coupling, r²SCAN's mean masses were 8% off for the electrons of 12 semiconductors and 13% off for the holes of nine, which were mostly too light."}, "notes": ["A carrier's mass is the harmonic mean over directions.", "The distance to the next band is the least at one k-point, among the states within 0.1 eV of the edge.", "Spin–orbit coupling on its heavy atoms can change the masses markedly.", "Spin–orbit coupling splits a degenerate valence top, and can make the holes' density-of-states mass lighter.", "The remaining notes are on the crystal's structure and ground state.", "The gap in r²SCAN is typically 20 to 30% too narrow, by our tests.", "With spin–orbit coupling a gap in r²SCAN is usually too narrow, so it needn't be nearer the real one than the gap without."], "values": {"electron_mass_mₑ": 1.1, "electron_masses_by_direction_mₑ": {"in the ab plane": 1.9, "along c": 0.61}, "electron_density_of_states_mass_mₑ": 2.6, "effective_density_of_conduction_states_at_300_K_per_cm3": 1.1e+20, "conduction_bottom_at": "M", "distance_to_the_next_conduction_band_eV": 0.92, "hole_mass_mₑ": 0.72, "hole_masses_by_direction_mₑ": {"in the ab plane": 0.74, "along c": 0.68}, "hole_density_of_states_mass_mₑ": 1.1, "effective_density_of_valence_states_at_300_K_per_cm3": 2.8e+19, "valence_top_at": "A", "distance_to_the_next_valence_band_eV": 0.0}, "structure": {"cell": {"a": 4.425, "c": 10.023}, "sites": [["Sr", "1a", 0, 0, 0], ["Sr", "2h", "1/3", "2/3", 0.2923], ["C", "1e", "2/3", "1/3", 0], ["C", "2i", "2/3", "1/3", 0.1332], ["Te", "1b", 0, 0, 0.5]], "relaxed_in": "r²SCAN", "starting_structure": "a calculated one from the Open Quantum Materials Database"}, "ground_state": {"method": "r²SCAN", "program": "dft", "energy_above_hull_meV_per_atom": 87, "magnetic_order": "none"}, "notes_on_the_results": {"notes": ["Two bands meet at the valence top, to within 5 meV."]}, "run_times": {"this_property": ["r²SCAN single point with band energies, 2 runs (7 atoms, 75 k-points): 10 s (bands at 42 k-points) and 15 s (bands at 183 k-points) on 4 vCPUs (AMD EPYC).", "r²SCAN single point with band energies, 3 runs (7 atoms, 75 k-points): from 7 s to 11 s (both of those: bands at 320 k-points) on 16 vCPUs (AMD EPYC), summing to 26 s.", "BoltzTraP2, band interpolation and Boltzmann transport (7 atoms, 3 bands, 427 irreducible k-points): 4 s on 4 vCPUs (Intel Xeon).", "Together these used 8.9 vCPU-minutes."]}}